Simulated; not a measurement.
{"series": "Ions by the loss of H from GeH₄₋ₙ(NMe2)ₙ, in the gas", "what_changes": "the number of H ligands that NMe2 replaces, n", "about": "These values are gathered from the members' own records, and the series may have further members that aren't given here. A pair of members is compared in the methods that have both. The methods disagree on it if two put it in opposite orders, each by more than any stated margin, and it's otherwise too close to tell if one is within that margin. Signs are counted likewise. A percentage is null where the mean size is within the margin. Agreement between methods doesn't show that they're right.", "quantities": [{"quantity": "the threshold at 0 K of dissociative attachment, with the electron on what is lost, in eV", "methods_and_checks": ["A threshold is the least energy that an electron has to bring for the parts at rest, with no barrier or resonance calculated, and a negative one means that the step gives out energy. Single points in PySCF, in a triple-zeta basis with diffuse functions (quadruple zeta for CCSD(T)), on ωB97X-D3(BJ) structures, with a shared spin–orbit shift and, unless the value is vertical, zero-point energy. A member may never have been made. Each ion has the lowest form that any start reached. Other isomers weren't searched for, and may lie lower. Thresholds of attachment aren't checked against measurements."], "members": [{"member": "e⁻ + GeH4 → GeH3 + H⁻", "ωB97M-V": 2.79, "PBE0-D3(BJ)": 2.88, "r²SCAN-D4": 2.8, "B2GP-PLYP-D3(BJ)": 3.01, "CCSD(T)": 2.88}, {"member": "e⁻ + GeH3(NMe2) → GeH2(NMe2) + H⁻", "ωB97M-V": 2.57, "PBE0-D3(BJ)": 2.61, "r²SCAN-D4": 2.5, "B2GP-PLYP-D3(BJ)": 2.77, "CCSD(T)": 2.68}, {"member": "e⁻ + GeH2(NMe2)2 → GeH(NMe2)2 + H⁻", "ωB97M-V": 2.64, "PBE0-D3(BJ)": 2.67, "r²SCAN-D4": 2.52, "B2GP-PLYP-D3(BJ)": 2.84, "CCSD(T)": 2.75}], "agreement": {"margin": 0.05, "all methods": {"on_each_member's_sign": {"agree": 3, "disagree": 0}, "on_each_pair's_order": {"agree": 2, "disagree": 0, "too_close_to_tell": 1}}, "PBE0-D3(BJ) against ωB97M-V": {"on_each_member's_sign": {"agree": 3, "disagree": 0}, "on_each_pair's_order": {"agree": 3, "disagree": 0}, "mean_difference": 0.0533, "mean_absolute_difference_as_percent_of_the_mean_size": 2.0, "mean_absolute_difference_in_changes_between_members_as_percent_of_their_mean_size": 27.3}, "r²SCAN-D4 against ωB97M-V": {"on_each_member's_sign": {"agree": 3, "disagree": 0}, "on_each_pair's_order": {"agree": 2, "disagree": 0, "too_close_to_tell": 1}, "mean_difference": -0.06, "mean_absolute_difference_as_percent_of_the_mean_size": 2.5, "mean_absolute_difference_in_changes_between_members_as_percent_of_their_mean_size": 59.1}, "B2GP-PLYP-D3(BJ) against ωB97M-V": {"on_each_member's_sign": {"agree": 3, "disagree": 0}, "on_each_pair's_order": {"agree": 3, "disagree": 0}, "mean_difference": 0.207, "mean_absolute_difference_as_percent_of_the_mean_size": 7.7, "mean_absolute_difference_in_changes_between_members_as_percent_of_their_mean_size": 9.1}, "CCSD(T) against ωB97M-V": {"on_each_member's_sign": {"agree": 3, "disagree": 0}, "on_each_pair's_order": {"agree": 3, "disagree": 0}, "mean_difference": 0.103, "mean_absolute_difference_as_percent_of_the_mean_size": 3.9, "mean_absolute_difference_in_changes_between_members_as_percent_of_their_mean_size": 9.1}}}, {"quantity": "the threshold at 0 K of dissociative ionisation, in eV", "methods_and_checks": ["A threshold is the least energy that an electron has to bring for the parts at rest, with no barrier or resonance calculated, and a negative one means that the step gives out energy. Single points in PySCF, in a triple-zeta basis with diffuse functions (quadruple zeta for CCSD(T)), on ωB97X-D3(BJ) structures, with a shared spin–orbit shift and, unless the value is vertical, zero-point energy. A member may never have been made. Each ion has the lowest form that any start reached. Other isomers weren't searched for, and may lie lower. The check that follows covers only the members that are marked as within it. On 16 measured thresholds of dissociative ionisation (of halomethanes, three hydrides and three carbonyls), ωB97M-V is off by a mean of 0.25 eV (2.1%), which passes the limit of 3% that was set beforehand, as do its trends."], "members": [{"member": "e⁻ + GeH4 → GeH3⁺ + H + 2 e⁻", "ωB97M-V": 11.45, "PBE0-D3(BJ)": 11.47, "r²SCAN-D4": 11.63, "B2GP-PLYP-D3(BJ)": 11.42, "CCSD(T)": 11.58}, {"member": "e⁻ + GeH3(NMe2) → GeH2(NMe2)⁺ + H + 2 e⁻", "ωB97M-V": 9.78, "PBE0-D3(BJ)": 9.7, "r²SCAN-D4": 9.74, "B2GP-PLYP-D3(BJ)": 9.64, "CCSD(T)": 9.77}, {"member": "e⁻ + GeH2(NMe2)2 → GeH(NMe2)2⁺ + H + 2 e⁻", "ωB97M-V": 9.25, "PBE0-D3(BJ)": 9.13, "r²SCAN-D4": 9.16, "B2GP-PLYP-D3(BJ)": 9.09, "CCSD(T)": 9.22}], "agreement": {"margin": 0.05, "all methods": {"on_each_member's_sign": {"agree": 3, "disagree": 0}, "on_each_pair's_order": {"agree": 3, "disagree": 0}}, "PBE0-D3(BJ) against ωB97M-V": {"on_each_member's_sign": {"agree": 3, "disagree": 0}, "on_each_pair's_order": {"agree": 3, "disagree": 0}, "mean_difference": -0.06, "mean_absolute_difference_as_percent_of_the_mean_size": 0.7, "mean_absolute_difference_in_changes_between_members_as_percent_of_their_mean_size": 6.4}, "r²SCAN-D4 against ωB97M-V": {"on_each_member's_sign": {"agree": 3, "disagree": 0}, "on_each_pair's_order": {"agree": 3, "disagree": 0}, "mean_difference": 0.0167, "mean_absolute_difference_as_percent_of_the_mean_size": 1.0, "mean_absolute_difference_in_changes_between_members_as_percent_of_their_mean_size": 12.3}, "B2GP-PLYP-D3(BJ) against ωB97M-V": {"on_each_member's_sign": {"agree": 3, "disagree": 0}, "on_each_pair's_order": {"agree": 3, "disagree": 0}, "mean_difference": -0.11, "mean_absolute_difference_as_percent_of_the_mean_size": 1.1, "mean_absolute_difference_in_changes_between_members_as_percent_of_their_mean_size": 5.9}, "CCSD(T) against ωB97M-V": {"on_each_member's_sign": {"agree": 3, "disagree": 0}, "on_each_pair's_order": {"agree": 3, "disagree": 0}, "mean_difference": 0.03, "mean_absolute_difference_as_percent_of_the_mean_size": 0.6, "mean_absolute_difference_in_changes_between_members_as_percent_of_their_mean_size": 7.3}}}, {"quantity": "the threshold at 0 K of dissociative attachment, with the electron on what remains, in eV", "methods_and_checks": ["A threshold is the least energy that an electron has to bring for the parts at rest, with no barrier or resonance calculated, and a negative one means that the step gives out energy. Single points in PySCF, in a triple-zeta basis with diffuse functions (quadruple zeta for CCSD(T)), on ωB97X-D3(BJ) structures, with a shared spin–orbit shift and, unless the value is vertical, zero-point energy. A member may never have been made. Each ion has the lowest form that any start reached. Other isomers weren't searched for, and may lie lower. Thresholds of attachment aren't checked against measurements."], "members": [{"member": "e⁻ + GeH4 → GeH3⁻ + H", "ωB97M-V": 1.92, "PBE0-D3(BJ)": 1.88, "r²SCAN-D4": 1.9, "B2GP-PLYP-D3(BJ)": 2.0, "CCSD(T)": 2.0}, {"member": "e⁻ + GeH3(NMe2) → GeH2(NMe2)⁻ + H", "ωB97M-V": 1.78, "PBE0-D3(BJ)": 1.77, "r²SCAN-D4": 1.75, "B2GP-PLYP-D3(BJ)": 1.84, "CCSD(T)": 1.85}, {"member": "e⁻ + GeH2(NMe2)2 → GeH(NMe2)2⁻ + H", "ωB97M-V": 1.71, "PBE0-D3(BJ)": 1.71, "r²SCAN-D4": 1.68, "B2GP-PLYP-D3(BJ)": 1.77, "CCSD(T)": 1.79}], "agreement": {"margin": 0.05, "all methods": {"on_each_member's_sign": {"agree": 3, "disagree": 0}, "on_each_pair's_order": {"agree": 3, "disagree": 0}}, "PBE0-D3(BJ) against ωB97M-V": {"on_each_member's_sign": {"agree": 3, "disagree": 0}, "on_each_pair's_order": {"agree": 3, "disagree": 0}, "mean_difference": -0.0167, "mean_absolute_difference_as_percent_of_the_mean_size": 0.9, "mean_absolute_difference_in_changes_between_members_as_percent_of_their_mean_size": 19.0}, "r²SCAN-D4 against ωB97M-V": {"on_each_member's_sign": {"agree": 3, "disagree": 0}, "on_each_pair's_order": {"agree": 3, "disagree": 0}, "mean_difference": -0.0267, "mean_absolute_difference_as_percent_of_the_mean_size": 1.5, "mean_absolute_difference_in_changes_between_members_as_percent_of_their_mean_size": 4.8}, "B2GP-PLYP-D3(BJ) against ωB97M-V": {"on_each_member's_sign": {"agree": 3, "disagree": 0}, "on_each_pair's_order": {"agree": 3, "disagree": 0}, "mean_difference": 0.0667, "mean_absolute_difference_as_percent_of_the_mean_size": 3.7, "mean_absolute_difference_in_changes_between_members_as_percent_of_their_mean_size": 9.5}, "CCSD(T) against ωB97M-V": {"on_each_member's_sign": {"agree": 3, "disagree": 0}, "on_each_pair's_order": {"agree": 3, "disagree": 0}, "mean_difference": 0.0767, "mean_absolute_difference_as_percent_of_the_mean_size": 4.3, "mean_absolute_difference_in_changes_between_members_as_percent_of_their_mean_size": 4.8}}}]}